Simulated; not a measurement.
{"fragment": "H", "formula": "H", "covered_by": "H*, 20 in the cell, or 14.8 a nm²", "face": "Mo₃Si(110)", "about": "Part of a network of reactions for the thermal atomic layer deposition of Mo3Si on itself. The slab was cut from the crystal at rev-vdW-DF2's lattice (a = 4.891 Å), and is 6.7 Å thick, with its lowest 44% of atoms held and Si outermost. In rev-vdW-DF2 it had the lowest surface energy of 15 endings of 5 low-index faces that aren't polar, each in its smallest cell, at chemical potentials midway between those of the film's equilibria with its two neighbouring solids. In rev-vdW-DF2's tests of this slab with Cl, CO and an adatom, a finer k-mesh than the energies' moved an energy of adsorption by up to 0.008 eV (0.5%), a wider cell (where the site was the same) by 0.005 eV (0.3%), and more held layers by 0.05 eV (3.1%), where the percentages are of those energies' mean size.", "method": "Plane-wave PAW DFT in our DFT code. rev-vdW-DF2 made the structures and vibrations, from starts that learned potentials proposed, and r²SCAN+rVV10, optB88-vdW and RPBE are single points on those structures. optB88-vdW is close kin to rev-vdW-DF2, so their agreement shows little. RPBE has no dispersion, so it binds large fragments too weakly, to the slab and to each other. A star marks what is adsorbed. Energies are electronic, with no zero-point energy unless they say so. PET-MAD ran with D3 dispersion. The slab is Mo48Si24, with its lowest 32 atoms held, in a cell of 1.35 nm² by 22.5 Å, with a dipole correction. Its k-mesh is 2×2 shifted for structures and 3×3 shifted for energies, which are extrapolated from a Gaussian smearing of 0.2 eV. Each energy had a search for lower electronic states. rev-vdW-DF2's also tested for a magnet, and the other methods have spin only where it found one. In a bond or a structure the slab's atoms are marked (s) and the layer's (l), and z is from the slab's highest atom under the layer alone. Atoms count as bonded within 1.22 times the sum of their covalent radii plus 0.1 Å, and hollows of different stacking aren't told apart. Wavenumbers are with the slab held still, so by the reduced mass the stretch of a bond to one of its atoms is too low, by up to about half where that atom is much the lighter. The layer is held still too, so the stretch of a heavy atom's bond to one of its light atoms can be several times too low. The layer's copies are spectators, and whatever the equation names is added to them. Every structure has that same count, which stay whole on the slab but are arranged anew, and its energy is taken against the layer alone, as its own search arranged it, which needn't be the lowest way. What is added can squeeze the spectators into the rest of a small cell, which can cost more than on a wide face at this coverage. Only a metal atom that is added, bare or in a complex, may bond to spectators, and not if one of its ligands is their like. Any other bond to one counts as another species, and so as another step. Whether such a layer would form, or last at a process's temperature, isn't tested here.", "the_layer_alone_in_rev-vdW-DF2": {"copies_by_their_bonds": {"H to 1 Mo": 8, "H to 3 Mo": 7, "H to 1 Si": 4, "H to 1 Mo and 1 Si": 1}}, "known_errors": ["Against 9 binding energies of H, O and small molecules on Ru, Rh and Ir, derived from measurements, the mean absolute error was 0.33 eV (29% of the mean size) in rev-vdW-DF2, 0.49 (43%) in r²SCAN+rVV10, 0.33 (29%) in optB88-vdW and 0.29 (25%) in RPBE. In rev-vdW-DF2, all of them were too strong. RPBE's error is mostly that of NH₃ and two alkanes, which it binds too weakly or not at all. In rev-vdW-DF2, 7 differences between them of over 0.2 eV (0.61 on average) were 25% off, and 100% had the right sign. So rev-vdW-DF2 missed our pass mark (0.2 eV and 25%, with differences under 50% off and 85% right in sign). Trends between faces are barely tested. No measured case had a halogen, a precursor or a large ligand, or was on Mo or a compound.", "That check is of clean faces. Among spectators only two values were checked, water's binding among O on Ru and CO's barrier to burning among O on Rh (with 0.44 of a layer, against the measured 0.5), and the mean absolute error was 0.18 eV (20% of the mean size) in rev-vdW-DF2, 0.33 (37%) in r²SCAN+rVV10, 0.18 (21%) in optB88-vdW and 0.27 (30%) in RPBE. These are too few for a pass.", "A lower arrangement may exist. A fragment that is no step's reactant has seldom had such a start.", "Of 161 random states and tops on covered faces, a search twice as long from another seed found one lower by over 0.1 eV for 29 (18%), by 1.12 eV at most, and only a higher one for 25. It found one for 1 of the 2 that had none.", "In 14 random cases with no spin in the narrower cells, VASP's r²SCAN+rVV10 gave the saddles' heights over their two ends within 0.008 eV of this program's on average (1.0% of their mean size), and 0.04 eV at worst."], "search": "The learned potential PET-MAD relaxed 64 starts, and then 32 changes to the lowest. Some were set aside, as it bonded to a spectator (2 starts). Another learned potential relaxed the lowest again. DFT relaxed 5 of the proposed structures.", "reaction": "0.5 H2(g) → H*", "its_energy_eV": {"covered": {"rev-vdW-DF2": -0.2, "r²SCAN+rVV10": -0.29, "optB88-vdW": -0.19, "RPBE": -0.1, "range": "0.19 eV, 97% of their mean size (0.10 eV without RPBE)", "signs": "agree"}, "clean": {"rev-vdW-DF2": -0.09, "r²SCAN+rVV10": -0.14, "optB88-vdW": -0.02, "RPBE": 0.07}}, "rise_from_the_clean_face_eV": {"rev-vdW-DF2": -0.11, "r²SCAN+rVV10": -0.14, "optB88-vdW": -0.16, "RPBE": -0.17, "range": "0.06 eV, 41% of their mean size (0.05 eV without RPBE)", "signs": "agree"}, "in_rev-vdW-DF2": {"bonded": "H to 1 Si", "bonded_on_the_clean_face": "H to 3 Mo", "bonds_to_the_slab_Å": {"H1–Si(s)": [1.5]}, "bader_charge_e": -0.6, "work_function_eV": {"the_layer_alone": 5.22, "with_it": 5.15}, "wavenumbers_cm-1": "524 589 2064", "to_the_nearest_spectators_Å": ["H1–H(l) 2.58", "H1–H(l) 2.82", "H1–H(l) 2.91"], "structure_Å": "H1 0.00 0.00 1.28; Si(s) -0.14 -0.58 -0.09; H(l) 1.24 1.48 -0.43; H(l) 1.54 -2.33 0.86; H(l) -1.58 -2.41 0.88"}, "run_times": ["a search for a fragment's layers with the learned potential PET-MAD (104 atoms): 1,509 s on 16 vCPUs (AMD EPYC).", "anneals by molecular dynamics, and relaxations with a learned potential, and not DFT (92 atoms): 93 s on one shared H100.", "relaxations with a learned potential, and not DFT, 2 runs (92 to 93 atoms): 1 s each on one shared H100.", "rev-vdW-DF2 relaxation of a slab in our DFT code, 10 runs (92 to 93 atoms): 58 to 354 s each on 16 vCPUs (AMD EPYC, Intel Xeon).", "rev-vdW-DF2 single point on a slab in our DFT code, with a search for lower electronic states, 4 runs (92 to 93 atoms): 21 to 416 s each on 16 vCPUs (AMD EPYC, Intel Xeon).", "a search for a fragment's poses with the learned potential PET-MAD (73 atoms): 51 s on 16 vCPUs (AMD EPYC).", "a search for a fragment's poses among spectators with the learned potential PET-MAD (93 atoms): 351 s on 16 vCPUs (Intel Xeon).", "r²SCAN+rVV10 single point on a slab in our DFT code, with a search for lower electronic states, 2 runs (92 to 93 atoms): 129 to 191 s each on 16 vCPUs (AMD EPYC).", "optB88-vdW single point on a slab in our DFT code, with a search for lower electronic states, 2 runs (92 to 93 atoms): 49 to 77 s each on 16 vCPUs (AMD EPYC).", "RPBE single point on a slab in our DFT code, with a search for lower electronic states, 2 runs (92 to 93 atoms): 54 to 79 s each on 16 vCPUs (AMD EPYC, Intel Xeon).", "rev-vdW-DF2 force constants of an adsorbate by finite differences in our DFT code (93 atoms): 73 s on 16 vCPUs (AMD EPYC)."]}